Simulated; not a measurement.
{"reaction": "Hf(MeCp)(OEt)3 → Hf(MeCp)(OEt)2 + OEt", "what": "Loss of OEt from triethoxo(methylcyclopentadienyl)hafnium as a radical, in the gas", "ligands": {"MeCp": "methylcyclopentadienyl", "OEt": "ethoxo"}, "about": "Each species is calculated as one uncharged molecule in vacuum, in its lowest form found, whatever its form in a real solid, liquid or vapour. Molecules are chosen to fill series, and some have never been made.", "series": ["Loss of OEt from M(MeCp)(OEt)3 as a radical, in the gas", "Loss of X from Hf(MeCp)X3 as a radical, in the gas", "Loss of OEt from Hf(OEt)3Z as a radical, in the gas"], "method": {"program": "The DFT code, in Gaussian basis sets, with all electrons and scalar relativity (X2C).", "structures": "Shapes, conformers and spins were searched with the learned potential OrbMol-v2. The lowest few of each spin were then relaxed in PBE0-D3(BJ), which also gave the harmonic vibrations. That used x2c-TZVPPall on C and H, and the energies' basis on other atoms.", "energies": "Single points on those structures, each with a search for lower electronic states, in x2c-TZVPPall (quadruple zeta from K on) with added diffuse functions, and with no counterpoise correction. Open shells are unrestricted, and so is a singlet where that lowers it. Each species has the spin that is lowest in ωB97M-V, which is the main method. ωB97M(2) is a double hybrid. Its second-order term can fail badly for a partly filled d shell, above all in the first row.", "CCSD(T)": "On restricted Hartree–Fock orbitals, in x2c-TZVPPall, plus MP2's change on going to x2c-QZVPPall with added diffuse functions. Hf to Hg instead have cc-pwCVTZ-PP and cc-pwCVQZ-PP, with core potentials. The valence is correlated, with any shells just under it, and the rest is frozen. It isn't extrapolated to a complete basis.", "thermal_terms": "An ideal gas at 1 bar, of rigid rotors with PBE0-D3(BJ)'s unscaled harmonic vibrations. The entropy of modes under about 100 cm⁻¹ is damped by Grimme's formula. Only one conformer counts, so entropies and free energies of floppy molecules are rough. All the methods share these terms, and the spin–orbit shift.", "charges_and_bond_orders": "Intrinsic charges and spin populations come from the DFT code's own form of intrinsic atomic orbitals, and bond orders are Wiberg–Mayer indices in similar orbitals.", "spin_orbit_coupling": "Its shift is that of self-consistent two-component PBE0, in a triple-zeta basis with spin–orbit core potentials on heavy atoms. A light degenerate radical has its first-order lowering instead, and a free F, Cl or Br atom has its hydride's shift plus that lowering (an atom's from the DFT code's built-in PBE atom)."}, "check_against_measurements": "This reaction counts as unchecked, as the check had too few cases like it. On 30 measured transition metals' bond enthalpies (nearly all to F, Cl or methyl, and none of them to Zr or Hf), ωB97M-V is off by a mean of 18 kJ/mol (4.8%), and passes the marks that were set beforehand.", "check_of_the_search": "Of 139 random reactions that were searched again, with 2.5 times the effort and other random starts, 0 of 263 species and 2 of 32 saddles came out over 4 kJ/mol lower. The largest fall in a barrier was 41 kJ/mol (13%). The reaction enthalpies moved by a mean of 0.1 kJ/mol (0.04%). That leaves out 1 whose repeat hadn't ended.", "products_less_reactants": {"enthalpy_at_298_K_kJ_per_mol": {"ωB97M-V": 466.7, "PBE0-D3(BJ)": 444.7, "r²SCAN-D4": 444.6, "ωB97M(2)": 471.3, "CCSD(T)": 480.5}, "agreement": "The 5 values agree on its sign. They span 36 kJ/mol, or 8% of ωB97M-V's.", "its_parts_kJ_per_mol": {"ωB97M-V electronic energy": 480.7, "spin–orbit shift": 0.0, "PBE0-D3(BJ) zero-point energy": -15.7, "heating to 298 K": 1.7}, "PBE0-D3(BJ)_entropy_at_298_K_J_per_mol_K": 199, "ωB97M-V_Gibbs_energy_at_1_bar_kJ_per_mol": {"298 K": 407, "500 K": 365, "700 K": 323}, "D3(BJ)_dispersion's_part_of_PBE0's_value_kJ_per_mol": 18.6}, "the_broken_bond_in_PBE0-D3(BJ)": {"ligand": "OEt", "distances_Å": {"Hf–O": 1.929}, "bond_order": 0.97, "relaxed_force_constant_N_per_m": 337, "ligand's_intrinsic_charge_e": -0.37, "ligand's_Bader_charge_e": -0.67, "electronic_energy_to_part_the_unrelaxed_fragments_kJ_per_mol": 496, "their_relaxation_afterwards_kJ_per_mol": {"the rest": -33, "the ligand": -5}}, "ceilings_on_the_rate": {"method": "A rough ceiling, as no path was searched: the equilibrium constant, times the rate at which the two products would rejoin if every collision of hard spheres 5 Å across did so, and at most kT/h. A barrier to rejoining, a change of spin or the need to line up makes the real rate lower, perhaps by powers of ten. It's the forward rate alone, in the high-pressure limit, so a small molecule at a reactor's pressure can be far slower, and a surface far faster. The rates aren't checked against measurements, and an error of 10 kJ/mol changes one 8-fold at 300 °C. The methods share their entropies, whose error can be tenfold too, and isn't in the spread.", "200 °C": {"log10_of_the_rate_per_s": {"ωB97M-V": -31.1, "PBE0-D3(BJ)": -28.7, "r²SCAN-D4": -28.7, "ωB97M(2)": -31.7, "CCSD(T)": -32.7}, "spread_across_methods_in_powers_of_ten": 4.0, "in_ωB97M-V": {"set_by": "the products' parting", "ΔH_kJ_per_mol": 466, "log10_of_the_prefactor_of_exp(−ΔH/RT)_per_s": 20.3}}, "300 °C": {"log10_of_the_rate_per_s": {"ωB97M-V": -22.1, "PBE0-D3(BJ)": -20.1, "r²SCAN-D4": -20.1, "ωB97M(2)": -22.5, "CCSD(T)": -23.4}, "spread_across_methods_in_powers_of_ten": 3.3, "in_ωB97M-V": {"set_by": "the products' parting", "ΔH_kJ_per_mol": 465, "log10_of_the_prefactor_of_exp(−ΔH/RT)_per_s": 20.2}}, "400 °C": {"log10_of_the_rate_per_s": {"ωB97M-V": -15.8, "PBE0-D3(BJ)": -14.1, "r²SCAN-D4": -14.1, "ωB97M(2)": -16.2, "CCSD(T)": -16.9}, "spread_across_methods_in_powers_of_ten": 2.8, "in_ωB97M-V": {"set_by": "the products' parting", "ΔH_kJ_per_mol": 464, "log10_of_the_prefactor_of_exp(−ΔH/RT)_per_s": 20.2}}}, "species": [{"species": "Hf(MeCp)(OEt)3", "name": "triethoxo(methylcyclopentadienyl)hafnium", "formula": "C12H22HfO3", "spin": "singlet", "starts_relaxed": {"by the learned potential": 48, "by DFT, until clearly higher": 2}, "in_PBE0-D3(BJ)": {"bonds_to_the_centre": [{"ligand": "MeCp", "count": 1, "binds": "by 5 of its 5 possible donor atoms", "distances_Å": {"Hf–C": [2.507, 2.514, 2.522, 2.523, 2.533]}, "sum_of_those_bonds'_orders": 1.03, "ligand's_intrinsic_charge_e": -0.38}, {"ligand": "OEt", "count": 3, "distances_Å": {"Hf–O": 1.927}, "bond_order": 0.98, "relaxed_force_constant_N_per_m": 341, "ligand's_intrinsic_charge_e": -0.37}], "angles_degrees": {"MeCp–Hf–O": [112, 113, 115], "O–Hf–O": [105]}, "centre's_charge_e": {"intrinsic": 1.48, "Bader": 2.55}, "dipole_moment_D": 1.2, "highest_filled_level_eV": -6.65, "orbital_gap_eV": 6.44, "zero_point_energy_kJ_per_mol": 844.5, "entropy_at_298_K_J_per_mol_K": 646, "strongest_harmonic_infrared_bands_[cm⁻¹,km/mol]": [[1205, 1260], [1245, 128], [2980, 166], [3023, 137], [3119, 153]], "atoms_Å": "Hf 0.000 0.000 0.000; C 2.154 0.201 -1.280; C 2.431 0.713 0.007; C 3.395 0.154 0.997; C 1.649 1.881 0.165; C 0.927 2.106 -1.031; C 1.237 1.067 -1.923; H 2.577 -0.700 -1.701; H 4.378 0.615 0.875; H 3.065 0.337 2.020; H 3.516 -0.922 0.870; H 1.619 2.499 1.051; H 0.235 2.915 -1.209; H 0.826 0.932 -2.912; C -2.094 -1.017 -3.268; C -0.933 -1.711 -2.587; O -0.722 -1.216 -1.309; H -3.007 -1.140 -2.683; H -1.898 0.053 -3.367; H -2.262 -1.430 -4.266; H -1.129 -2.789 -2.527; H -0.022 -1.590 -3.192; C 1.250 -3.360 1.500; C 0.913 -2.129 2.316; O 0.431 -1.100 1.520; H 1.608 -4.166 2.144; H 2.029 -3.135 0.768; H 0.369 -3.711 0.960; H 1.804 -1.789 2.861; H 0.159 -2.380 3.072; C -3.165 2.243 -0.703; C -2.321 2.190 0.553; O -1.495 1.077 0.571; H -2.530 2.307 -1.590; H -3.774 1.342 -0.790; H -3.827 3.112 -0.691; H -1.717 3.106 0.633; H -2.972 2.167 1.436"}}, {"species": "Hf(MeCp)(OEt)2", "name": "diethoxo(methylcyclopentadienyl)hafnium", "formula": "C10H17HfO2", "spin": "doublet", "⟨S²⟩_in_ωB97M-V": 0.752, "starts_relaxed": {"by the learned potential": 40, "by DFT, until clearly higher": 2}, "in_PBE0-D3(BJ)": {"bonds_to_the_centre": [{"ligand": "MeCp", "count": 1, "binds": "by 5 of its 5 possible donor atoms", "distances_Å": {"Hf–C": [2.462, 2.471, 2.477, 2.523, 2.533]}, "sum_of_those_bonds'_orders": 1.17, "ligand's_intrinsic_charge_e": -0.41}, {"ligand": "OEt", "count": 2, "distances_Å": {"Hf–O": 1.914}, "bond_order": 1.04, "relaxed_force_constant_N_per_m": 390, "ligand's_intrinsic_charge_e": -0.34}], "angles_degrees": {"MeCp–Hf–O": [121, 126], "O–Hf–O": [113]}, "centre's_charge_e": {"intrinsic": 1.09, "Bader": 2.0}, "centre's_intrinsic_spin_population": 0.98, "dipole_moment_D": 0.39, "highest_filled_level_eV": -4.06, "orbital_gap_eV": 3.08, "zero_point_energy_kJ_per_mol": 659.7, "entropy_at_298_K_J_per_mol_K": 566, "strongest_harmonic_infrared_bands_[cm⁻¹,km/mol]": [[518, 69], [1212, 781], [1238, 211], [3007, 184], [3125, 138]], "atoms_Å": "Hf 0.000 0.000 0.000; C 0.934 1.364 -1.824; C 0.526 0.168 -2.472; C 1.424 -0.823 -3.133; C -0.873 0.090 -2.365; C -1.346 1.235 -1.673; C -0.228 2.041 -1.374; H 1.948 1.729 -1.763; H 1.694 -0.490 -4.139; H 2.351 -0.958 -2.572; H 0.941 -1.796 -3.225; H -1.484 -0.725 -2.724; H -2.378 1.466 -1.462; H -0.247 2.979 -0.840; C -0.712 -3.821 -0.967; C 0.358 -3.269 -0.048; O 0.237 -1.896 0.118; H -0.637 -3.370 -1.958; H -0.608 -4.903 -1.073; H -1.705 -3.605 -0.569; H 1.351 -3.498 -0.453; H 0.293 -3.757 0.933; C -0.200 3.117 2.519; C -0.032 1.650 2.850; O -0.005 0.864 1.705; H 0.627 3.466 1.897; H -1.133 3.283 1.977; H -0.221 3.718 3.431; H 0.897 1.497 3.413; H -0.854 1.316 3.495"}}, {"species": "OEt", "name": "ethoxyl radical", "formula": "C2H5O", "smiles": "CC[O]", "spin": "doublet", "⟨S²⟩_in_ωB97M-V": 0.754}], "run_times": ["search over shapes, conformers and spins, with the learned potential OrbMol-v2, 3 runs (8 to 38 atoms): 22 to 756 s each on 4 vCPUs (AMD EPYC).", "PBE0-D3(BJ) relaxations and vibrations, in the DFT code, 2 runs (30 to 38 atoms): 1,149 to 1,322 s each on 16 vCPUs (AMD EPYC).", "single points in four functionals, with PBE0's charges and bond orders, in the DFT code, 2 runs (30 to 38 atoms): 422 to 564 s each on 16 vCPUs (AMD EPYC).", "PBE0-D3(BJ) relaxations and vibrations, in the DFT code (8 atoms): 45 s on 4 vCPUs (AMD EPYC).", "single points in four functionals, with PBE0's charges and bond orders, in the DFT code (8 atoms): 31 s on 4 vCPUs (AMD EPYC).", "PBE0 single points without and with spin–orbit coupling, in the DFT code, 2 runs (30 to 38 atoms): 47 to 213 s each on 16 vCPUs (AMD EPYC).", "CCSD(T) in a triple-zeta basis, and MP2 in a quadruple-zeta one, in the DFT code, 2 runs (30 to 38 atoms): 143 to 494 s each on one H200.", "PBE0 single points without and with spin–orbit coupling, in the DFT code (8 atoms): 19 s on 4 vCPUs (AMD EPYC).", "CCSD(T) in a triple-zeta basis, and MP2 in a quadruple-zeta one, in the DFT code (8 atoms): 27 s on 8 vCPUs (AMD EPYC).", "PBE0-D3(BJ) single points of the two unrelaxed fragments, in the DFT code (30 atoms): 44 s on 16 vCPUs (AMD EPYC)."]}